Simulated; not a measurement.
{"series": "Ions by the loss of I from VIₙ, in the gas", "what_changes": "the number of I ligands, n", "about": "These values are gathered from the members' own records, and the series may have further members that aren't given here. A pair of members is compared in the methods that have both. The methods disagree on it if two put it in opposite orders, each by more than any stated margin, and it's otherwise too close to tell if one is within that margin. Signs are counted likewise. A percentage is null where the mean size is within the margin. Agreement between methods doesn't show that they're right.", "quantities": [{"quantity": "the threshold at 0 K of dissociative attachment, with the electron on what is lost, in eV", "methods_and_checks": ["A threshold is the least energy that an electron has to bring for the parts at rest, with no barrier or resonance calculated, and a negative one means that the step gives out energy. Single points in PySCF, in a triple-zeta basis with diffuse functions (quadruple zeta for CCSD(T)), on ωB97X-D3(BJ) structures, with a shared spin–orbit shift and, unless the value is vertical, zero-point energy. A member may never have been made. Each ion has the lowest form that any start reached. Other isomers weren't searched for, and may lie lower. Thresholds of attachment aren't checked against measurements."], "members": [{"member": "e⁻ + VI → V + I⁻", "note": "The methods disagree on the spin of V: the sextet is lower in PBE0-D3(BJ) and r²SCAN-D4, by up to 0.53 eV. The relaxed V is taken as the quartet in every method.", "ωB97M-V": -0.03, "PBE0-D3(BJ)": 0.45, "r²SCAN-D4": 0.6, "B2GP-PLYP-D3(BJ)": 0.0, "CCSD(T)": -0.15}, {"member": "e⁻ + VI2 → VI + I⁻", "ωB97M-V": 0.24, "PBE0-D3(BJ)": 0.31, "r²SCAN-D4": 0.32, "B2GP-PLYP-D3(BJ)": 0.48, "CCSD(T)": 0.48}, {"member": "e⁻ + VI3 → VI2 + I⁻", "note": "CCSD(T) is unsure, since its triples move it by 0.63 eV for this value. In B2GP-PLYP-D3(BJ), VI3 slid away from the electronic state that it started in.", "ωB97M-V": -1.11, "PBE0-D3(BJ)": -0.86, "r²SCAN-D4": -0.65, "B2GP-PLYP-D3(BJ)": -0.79, "CCSD(T)": -0.83}, {"member": "e⁻ + VI4 → VI3 + I⁻", "note": "ωB97M-V is 0.62 eV from CCSD(T) for this value, so the main value is unsure. CCSD(T) is unsure, since its triples move it by 0.99 eV for this value. Its own record has more doubts.", "ωB97M-V": -1.54, "PBE0-D3(BJ)": -1.18, "r²SCAN-D4": -0.88, "CCSD(T)": -0.93}]}, {"quantity": "the threshold at 0 K of dissociative ionisation, in eV", "methods_and_checks": ["A threshold is the least energy that an electron has to bring for the parts at rest, with no barrier or resonance calculated, and a negative one means that the step gives out energy. Single points in PySCF, in a triple-zeta basis with diffuse functions (quadruple zeta for CCSD(T)), on ωB97X-D3(BJ) structures, with a shared spin–orbit shift and, unless the value is vertical, zero-point energy. A member may never have been made. Each ion has the lowest form that any start reached. Other isomers weren't searched for, and may lie lower. The check that follows covers only the members that are marked as within it. On 16 measured thresholds of dissociative ionisation (of halomethanes, three hydrides and three carbonyls), ωB97M-V is off by a mean of 0.25 eV (2.1%), which passes the limit of 3% that was set beforehand, as do its trends."], "members": [{"member": "e⁻ + VI → V⁺ + I + 2 e⁻", "note": "The spin–orbit shift, which is only rough for a transition metal's ions, is 0.29 eV for this value.", "ωB97M-V": 9.52, "PBE0-D3(BJ)": 9.79, "r²SCAN-D4": 9.99, "B2GP-PLYP-D3(BJ)": 9.59, "CCSD(T)": 9.65}, {"member": "e⁻ + VI2 → VI⁺ + I + 2 e⁻", "note": "The spin–orbit shift, which is only rough for a transition metal's ions, is 0.32 eV for this value.", "ωB97M-V": 10.47, "PBE0-D3(BJ)": 10.55, "r²SCAN-D4": 10.57, "B2GP-PLYP-D3(BJ)": 10.54, "CCSD(T)": 10.57}, {"member": "e⁻ + VI3 → VI2⁺ + I + 2 e⁻", "note": "The spin–orbit shift, which is only rough for a transition metal's ions, is 0.34 eV for this value. In B2GP-PLYP-D3(BJ), VI3 slid away from the electronic state that it started in. Its own record has more doubts.", "ωB97M-V": 10.58, "PBE0-D3(BJ)": 10.63, "r²SCAN-D4": 10.6, "B2GP-PLYP-D3(BJ)": 10.85, "CCSD(T)": 10.62}, {"member": "e⁻ + VI4 → VI3⁺ + I + 2 e⁻", "note": "The spin–orbit shift, which is only rough for a transition metal's ions, is 0.34 eV for this value. In the reference determinant of B2GP-PLYP-D3(BJ), VI3⁺ is a mixture of spins (⟨S²⟩ is 1.02, against 0.75 for a pure doublet), which makes B2GP-PLYP-D3(BJ) less sure.", "ωB97M-V": 10.17, "PBE0-D3(BJ)": 10.23, "r²SCAN-D4": 10.17, "B2GP-PLYP-D3(BJ)": 10.36, "CCSD(T)": 10.1}], "agreement": {"margin": 0.05, "all methods": {"on_each_member's_sign": {"agree": 4, "disagree": 0}, "on_each_pair's_order": {"agree": 5, "disagree": 0, "too_close_to_tell": 1}}, "PBE0-D3(BJ) against ωB97M-V": {"on_each_member's_sign": {"agree": 4, "disagree": 0}, "on_each_pair's_order": {"agree": 6, "disagree": 0}, "mean_difference": 0.115, "mean_absolute_difference_as_percent_of_the_mean_size": 1.1, "mean_absolute_difference_in_changes_between_members_as_percent_of_their_mean_size": 19.5}, "r²SCAN-D4 against ωB97M-V": {"on_each_member's_sign": {"agree": 4, "disagree": 0}, "on_each_pair's_order": {"agree": 5, "disagree": 0, "too_close_to_tell": 1}, "mean_difference": 0.147, "mean_absolute_difference_as_percent_of_the_mean_size": 1.4, "mean_absolute_difference_in_changes_between_members_as_percent_of_their_mean_size": 42.8}, "B2GP-PLYP-D3(BJ) against ωB97M-V": {"on_each_member's_sign": {"agree": 4, "disagree": 0}, "on_each_pair's_order": {"agree": 6, "disagree": 0}, "mean_difference": 0.15, "mean_absolute_difference_as_percent_of_the_mean_size": 1.5, "mean_absolute_difference_in_changes_between_members_as_percent_of_their_mean_size": 20.7}, "CCSD(T) against ωB97M-V": {"on_each_member's_sign": {"agree": 4, "disagree": 0}, "on_each_pair's_order": {"agree": 5, "disagree": 0, "too_close_to_tell": 1}, "mean_difference": 0.05, "mean_absolute_difference_as_percent_of_the_mean_size": 0.8, "mean_absolute_difference_in_changes_between_members_as_percent_of_their_mean_size": 19.0}}}, {"quantity": "the threshold at 0 K of dissociative attachment, with the electron on what remains, in eV", "methods_and_checks": ["A threshold is the least energy that an electron has to bring for the parts at rest, with no barrier or resonance calculated, and a negative one means that the step gives out energy. Single points in PySCF, in a triple-zeta basis with diffuse functions (quadruple zeta for CCSD(T)), on ωB97X-D3(BJ) structures, with a shared spin–orbit shift and, unless the value is vertical, zero-point energy. A member may never have been made. Each ion has the lowest form that any start reached. Other isomers weren't searched for, and may lie lower. Thresholds of attachment aren't checked against measurements."], "members": [{"member": "e⁻ + VI → V⁻ + I", "note": "The spin–orbit shift, which is only rough for a transition metal's ions, is 0.29 eV for this value.", "ωB97M-V": 2.44, "PBE0-D3(BJ)": 2.62, "r²SCAN-D4": 2.7, "B2GP-PLYP-D3(BJ)": 2.58, "CCSD(T)": 2.42}, {"member": "e⁻ + VI2 → VI⁻ + I", "note": "The methods disagree on the spin of VI⁻: the sextet is lower in PBE0-D3(BJ) and r²SCAN-D4, by up to 0.22 eV. The relaxed VI⁻ is taken as the quartet in every method.", "ωB97M-V": 1.89, "PBE0-D3(BJ)": 2.21, "r²SCAN-D4": 2.34, "B2GP-PLYP-D3(BJ)": 2.14, "CCSD(T)": 2.04}, {"member": "e⁻ + VI3 → VI2⁻ + I", "note": "ωB97M-V is 0.45 eV from CCSD(T) for this value, so the main value is unsure. CCSD(T) is unsure, since its triples move it by 0.70 eV for this value. Its own record has more doubts.", "ωB97M-V": -0.29, "PBE0-D3(BJ)": 0.01, "r²SCAN-D4": 0.35, "B2GP-PLYP-D3(BJ)": 0.13, "CCSD(T)": 0.16}, {"member": "e⁻ + VI4 → VI3⁻ + I", "note": "ωB97M-V is 1.00 eV from CCSD(T) for this value, so the main value is unsure. CCSD(T) is unsure, since its triples move it by 1.64 eV for this value.", "ωB97M-V": -2.28, "PBE0-D3(BJ)": -1.57, "r²SCAN-D4": -0.97, "B2GP-PLYP-D3(BJ)": -0.73, "CCSD(T)": -1.28}], "agreement": {"margin": 0.05, "all methods": {"on_each_member's_sign": {"agree": 3, "disagree": 1}, "on_each_pair's_order": {"agree": 6, "disagree": 0}}, "PBE0-D3(BJ) against ωB97M-V": {"on_each_member's_sign": {"agree": 3, "disagree": 0, "too_close_to_tell": 1}, "on_each_pair's_order": {"agree": 6, "disagree": 0}, "mean_difference": 0.378, "mean_absolute_difference_as_percent_of_the_mean_size": 21.9, "mean_absolute_difference_in_changes_between_members_as_percent_of_their_mean_size": 9.9}, "r²SCAN-D4 against ωB97M-V": {"on_each_member's_sign": {"agree": 3, "disagree": 1}, "on_each_pair's_order": {"agree": 6, "disagree": 0}, "mean_difference": 0.665, "mean_absolute_difference_as_percent_of_the_mean_size": 38.6, "mean_absolute_difference_in_changes_between_members_as_percent_of_their_mean_size": 20.4}, "B2GP-PLYP-D3(BJ) against ωB97M-V": {"on_each_member's_sign": {"agree": 3, "disagree": 1}, "on_each_pair's_order": {"agree": 6, "disagree": 0}, "mean_difference": 0.59, "mean_absolute_difference_as_percent_of_the_mean_size": 34.2, "mean_absolute_difference_in_changes_between_members_as_percent_of_their_mean_size": 26.9}, "CCSD(T) against ωB97M-V": {"on_each_member's_sign": {"agree": 3, "disagree": 1}, "on_each_pair's_order": {"agree": 6, "disagree": 0}, "mean_difference": 0.395, "mean_absolute_difference_as_percent_of_the_mean_size": 23.5, "mean_absolute_difference_in_changes_between_members_as_percent_of_their_mean_size": 20.6}}}]}